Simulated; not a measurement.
{"formula": "TaFe4Pd", "space_group": "F-43m", "property": "magnetic ground state among collinear orders", "method": {"name": "r²SCAN", "program": "dft", "known_error": "On metals of V to Ni other than oxides and halides in our tests, it told rightly whether a magnet has a net moment or is an antiferromagnet in 82 of 96, made strong magnets' net moments 14% too large on average, and gave moments to 13 of 22 that have no magnetic order. Its competing phases and elements may have used any of our builds. Put on one zero, their energies agreed within 0.13 meV per atom in nine of ten, but about one magnetic run in fifty ended in another state."}, "notes": ["The moments are spins alone, and a site's is that within a sphere whose radius is about 0.4 of its atom's shortest bond.", "The values with spin–orbit coupling rest on a further run, with no atom moved and the spins started along c. All the others leave it out.", "The polarisation is averaged over about 0.1 eV.", "Moments that are too large can reverse the polarisation's sign, as they do in iron.", "r²SCAN puts the magnetic metals Cr, Fe and Co too low in energy beside many of their compounds, so one that has been made can seem unstable, most of all where that element is among its competing phases.", "In our tests r²SCAN made most magnetic metals' net moments too large, a few by over half. A weak moment can be several times too large, and even a large one may not be real.", "The magnetic orders were compared without spin–orbit coupling, which is strong on Ta, and can change which is lowest."], "caution": "Some of these results are doubtful; see the notes after them.", "structure": {"cell": {"a": 6.8}, "sites": [["Ta", "4a", 0, 0, 0], ["Fe", "16e", 0.626, 0.626, 0.626], ["Pd", "4c", 0.25, 0.25, 0.25]], "relaxed_in": "r²SCAN", "starting_structure": "a calculated one from the Alexandria database"}, "values": {"magnetic_order": "ferrimagnetic", "kind_of_order_is_decided_in_this_method": true, "net_moment_μB_per_formula_unit": 9.11, "magnetisation_T": 1.35, "site_moments_μB": {"Ta": -0.7, "Fe": 2.57, "Pd": 0.21}, "spin_polarisation_at_fermi_level_percent": 20, "with_spin_orbit": {"sizes_of_spin_moments_μB": {"Ta": 0.69, "Fe": 2.59, "Pd": 0.22}, "net_spin_moment_μB_per_formula_unit": 9.22}, "without_it_on_the_same_k_points": {"sizes_of_spin_moments_μB": {"Ta": 0.7, "Fe": 2.59, "Pd": 0.22}, "net_spin_moment_μB_per_formula_unit": 9.23}, "list_of_orders": [{"order": "parallel spins on Fe with Ta opposed", "energy_meV_per_magnetic_atom": 0}, {"order": "spins opposed in none of the Fe–Fe pairs at 2.38 Å and half at 2.42 Å", "energy_meV_per_magnetic_atom": 120}, {"order": "spins opposed in none of the Fe–Fe pairs at 2.38 Å and 2/3 at 2.42 Å", "energy_meV_per_magnetic_atom": 170}, {"order": "spins opposed in half of the Fe–Fe pairs at 2.38 Å and none at 2.42 Å", "energy_meV_per_magnetic_atom": 194}]}, "ground_state": {"method": "r²SCAN", "program": "dft", "energy_above_hull_meV_per_atom": 57}, "notes_on_the_results": {"notes": ["By their coarse meshes of k-points, the list's energies can be several meV off.", "This is the lowest state found from nine collinear starts. The list's distances and energies, per Fe, are from rougher runs with fewer k-points, on the structure relaxed from parallel spins. With the two compared states relaxed and with the full k-points, the best other state whose large spins aren't parallel lies 116 meV per Fe higher. The list leaves out further states, from +221 up."]}}